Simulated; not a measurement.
{"formula": "SrCa8As6", "space_group": "R-3", "property": "point defect", "of": {"defect": "Sr vacancy"}, "method": {"name": "HSE06 supercell at one k-point, with the atoms held where r²SCAN+rVV10 left them after a search in PBEsol, and corrected for its size", "program": "VASP 6.6.1, with our DFT code for the band gap and the permittivities, and pydefect 0.10.1 for the correction"}, "notes": ["Charges from +2 to −2 were calculated, in a supercell of 60 atoms whose images lie 12.0 Å apart. There, at one mean-value k-point, away from Γ, VASP relaxed 16 defect structures with PBEsol, and then, with r²SCAN+rVV10, the best at each charge that the defect held. A relaxation stops, often at its first step in the second functional, once it is predicted to gain under 4 meV more in the first or 8 meV in the second, and that gain is counted. One that runs out of steps may have up to 50 meV left. The size correction (after Kumagai and Oba) uses a static permittivity of 12.7 to 16.7 by axis.", "Only the nearest neighbours are listed, so longer bonds may be left out.", "A shallow level's depth isn't the hybrid's own, since the model takes its mass and permittivity from the study in r²SCAN.", "The remaining notes are on the crystal's structure and ground state.", "The gap in r²SCAN+rVV10 is typically 20 to 30% too narrow, by our tests."], "caution": "Some of these results are doubtful; see the notes after them.", "values": {"host_band_gap_eV": 2.05, "stable_charges": [0, -1, -2], "transition_levels": [{"charges": "0/-1", "above_valence_band_eV": 0.04, "below_conduction_band_eV": 2.01, "kind": "shallow acceptor"}, {"charges": "-1/-2", "above_valence_band_eV": 0.16, "below_conduction_band_eV": 1.89, "kind": "shallow acceptor"}]}, "structure": {"cell": {"a": 8.282, "c": 21.805}, "sites": [["Sr", "3a", 0, 0, 0], ["Ca", "6c", 0, 0, 0.333], ["Ca", "18f", 0.0006, 0.335, 0.7816], ["As", "18f", 0.0008, 0.3375, 0.9224]], "relaxed_in": "r²SCAN+rVV10", "starting_structure": "a calculated one from the Alexandria database"}, "ground_state": {"method": "r²SCAN+rVV10", "program": "our DFT code", "energy_above_hull_meV_per_atom": 20, "magnetic_order": "none"}, "notes_on_the_results": {"notes": ["VASP then ran HSE06 on two of the defect's structures and on the perfect cell, with the atoms held. Those are the states that were stable in r²SCAN or might become so, and the hybrid hasn't tested any other charge. The valence-band top is the perfect cell's highest level, moved by r²SCAN's step from its k-point to the true top, and the gap of 2.0 eV is HSE06's by our DFT code.", "As the Fermi level rises through the gap, the defect's charge goes from 0 to −1, then −2. (0/−1) is shallow: no deeper state of its hole was found, and a hydrogen-like model with a calculated band mass of 0.56 free-electron masses binds it by roughly 0.039 eV. (−1/−2) is shallow: no deeper state of its hole was found, and a hydrogen-like model with a calculated band mass of 0.56 free-electron masses binds it by roughly 0.16 eV. No positive state was found to be stable in the gap.", "Counting from the valence-band top, the study from r²SCAN+rVV10's energies, in the same gap, has (0/−1) shallow, about 0.039 eV from the valence-band top by a hydrogen-like model; (−1/−2) shallow, about 0.16 eV from the valence-band top by a hydrogen-like model.", "At a charge of −2, one Ca atom nearby moves 1.0 Å towards the site, and then has 4 As at 2.86 to 3.03 Å and 1 Ca at 3.47 Å, while 5 other Ca atoms move 1.0 Å towards the site.", "In HSE06 some of the charge is in a band at a charge of −1, so that state is left out.", "At a charge of +2 at least one starting structure didn't settle, or rearranged the whole cell, and is left out. At a charge of 0 or above, the vacancy's holes can bond the anions around it in many ways. So further starting structures brought those anions together, or moved one towards the empty site. The most promising new structures, if any, were also relaxed in r²SCAN+rVV10, and count where it finds them clearly lower. A still lower one isn't ruled out.", "These further numbers aren't settled. A state at a charge of −1 isn't counted, since some of the charge is in a band. If it is counted, then by HSE06's own states, at −1 and −2, (−1/−2) lies 0.17 eV above the valence-band top. The energy of so spread a hole depends on the cell. At its one k-point, the perfect crystal's highest filled level lies 0.12 eV below the valence-band top, and the hole gains up to 0.08 eV by exchange with itself."], "on_the_method": {"known_error": "This sort of defect wasn't checked systematically, but donors' levels deeper than 0.1 eV were 0.3 eV from measured ones on average, and anion vacancies' 0.5 eV."}}, "run_times": {"this_property": ["Our DFT code, r²SCAN single point, 2 runs (15 atoms): 11 s (3×3×3 k-mesh) and 18 s (98 k-points) on 4 vCPUs (AMD EPYC).", "Our DFT code, r²SCAN single point with band energies, 2 runs (15 atoms, 3×3×3 k-mesh): 10 s (bands at 31 k-points) and 11 s (bands at 44 k-points) on 16 vCPUs (AMD EPYC).", "Our DFT code, r²SCAN single point with band energies (15 atoms, 3×3×3 k-mesh, bands at 7 k-points): 15 s on 4 vCPUs (AMD EPYC).", "Our DFT code, HSE06 single point with band energies (15 atoms, 3×3×3 k-mesh, bands at 4 k-points): 1.8 min on 16 vCPUs (AMD EPYC).", "Our DFT code, r²SCAN single point with band energies (15 atoms, 4×4×4 k-mesh, bands at 4 k-points): 9 s on 4 vCPUs (AMD EPYC).", "Our DFT code, r²SCAN DFPT Γ-point phonons, permittivity and Born charges with their ground state (15 atoms, 50 k-points, further k-points of its own for the field's response): 70 s on 16 vCPUs (Intel Xeon).", "pydefect, finite-size charge corrections, 17 runs: 1 to 4 s each on 4 vCPUs, summing to 35 s.", "Its runs, timed or not, include those on the perfect crystal, and the semilocal search for the defect's structures."]}}